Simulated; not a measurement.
{"formula": "Co2Pt9Zn", "space_group": "P4/mmm", "property": "magnetocrystalline anisotropy and orbital moments", "method": {"name": "r²SCAN with spin–orbit coupling, in the projected form, by second variation, summed by tetrahedra", "program": "dft", "known_error": "On 20 ferromagnetic metals in our tests, given their measured structures and orders, it had the measured easy direction for 16 and the anisotropy constant within a factor of two for 10, but another order can reverse its sign. r²SCAN has no unique form for spins that can tilt. On 60 random magnets with small cells, in the DFT code but with smearing, older PAW data and coarser k-meshes, the spin–orbit part in its multicollinear form, which we trust less, differed from the projected form's by a median of 21%, and had the other sign for 6. In the projected form, second variation came within 10% of self-consistent runs for 56 of the 58 of those that had both."}, "notes": ["With so heavy an element, second variation can be a third off a self-consistent result.", "The anisotropy is for 0 K, and includes the dipolar energy. We haven't tested the orbital moments against measurements.", "An element's sites are numbered as they come in the structure.", "The remaining notes are on the crystal's structure and ground state.", "r²SCAN can give a metal moments that are too large, or that the real one lacks, and can choose the wrong order."], "values": {"anisotropy_constant_MJ_per_m3": -0.71, "anisotropy_energy_meV_per_magnetic_atom": -0.39, "easy_plane_at_right_angles_to": "c", "direction_is_clear_of_the_k_point_error": true, "field_that_turns_it_out_of_the_plane_T": 4.5, "spin_magnetisation_T": 0.4, "orbital_moments_μB": {"spins along c": {"Co": 0.066, "Pt1": 0.001, "Pt2": 0.061, "Pt3": 0.052, "Pt4": 0.034}, "spins along [110]": {"Co": 0.067, "Pt1": 0.013, "Pt2": 0.056, "Pt3": 0.052, "Pt4": 0.033}}}, "structure": {"cell": {"a": 3.88, "c": 11.62}, "sites": [["Co", "2g", 0, 0, 0.333], ["Pt", "1c", 0.5, 0.5, 0], ["Pt", "2e", 0, 0.5, 0.5], ["Pt", "2h", 0.5, 0.5, 0.3341], ["Pt", "4i", 0, 0.5, 0.1687], ["Zn", "1a", 0, 0, 0]], "relaxed_in": "r²SCAN", "starting_structure": "a calculated one from the Alexandria database"}, "ground_state": {"method": "r²SCAN", "program": "dft", "energy_above_hull_meV_per_atom": 0, "magnetic_order": "ferromagnetic"}, "notes_on_the_results": {"notes": ["Spin–orbit coupling is added to the collinear state by second variation. In r²SCAN the spin moments within atomic spheres are Co 2.28, Pt1 0.06, Pt2 0.28, Pt3 0.25, Pt4 0.16 μB.", "The spins lie in the plane at right angles to c. Along c they cost 0.386 meV per magnetic atom more, so K = −0.71 MJ/m³, to within about 0.14 from the k-points and how they are summed.", "In meV per magnetic atom, the energy along [110] less that along c is made of −0.222 from spin–orbit coupling in second variation with smearing, −0.150 from removing the smearing and −0.014 from the dipolar fields between the atoms (without a sample's shape). Half the change in each element's spin–orbit energy is Co −0.014, Pt −0.351, Zn −0.001. That splits what two elements cause together equally between them, and would add up to the first part if second order were exact. Here the shares add up to −0.365, which is far from it, so they are at best a rough guide to which element causes the anisotropy.", "Orbital moments are means over a site's atoms, projected on orthogonalised (Löwdin) atomic orbitals, in second variation, and positive where parallel to the atom's spin.", "As a magnet it has no easy axis, and so no magnetic hardness.", "The dipolar part is summed over the spin density of the run without spin–orbit coupling. It leaves out each atom's field on itself, taking an atom to be all the points that lie nearest to it.", "In its projected form, r²SCAN sees the spin density only along the direction that is being tested, so a tilt of the spins away from that direction has no exchange field.", "By the DFT code's own check, second variation's spin–orbit part may be off even in sign, through terms of higher order in the coupling or too coarse a k-mesh.", "The finest k-mesh has 7,776 points. The directions' energies are summed on it by tetrahedra, which have no smearing but converge more slowly with the k-mesh. The density, the spin and orbital moments and the elements' shares have a Gaussian smearing of 0.1 eV. The PAW data and the cutoff, of 627 eV, are the defaults of the DFT code."]}, "run_times": {"this_property": ["r²SCAN single point (12 atoms, 288 k-points, spin-polarised): 72 s on 8 vCPUs (Intel Xeon).", "NumPy and SciPy, dipolar sum over the spin density: 8 s on 8 vCPUs (Intel Xeon).", "r²SCAN single point with force-theorem magnetic anisotropy, continued from the converged state, 2 runs (12 atoms, 288 k-points, spin-polarised): 7.8 min (2,304-point k-mesh for the non-self-consistent bands) and 10 min (7,776-point k-mesh for the non-self-consistent bands) on 8 vCPUs (Intel Xeon).", "Together these used 2.6 vCPU-hours."]}}